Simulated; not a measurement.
{"formula": "Cs7TaP4", "space_group": "Pmn2_1", "property": "electric field gradients and quadrupole couplings", "method": {"name": "r²SCAN+rVV10", "program": "dft", "known_error": "In our tests on 74 crystals, 83 quadrupole couplings of various elements lay typically 10% from the measured ones, and within 25% four times in five, though small ones can be far off."}, "notes": ["The gradients are for atoms at rest. Vzz is the tensor's principal value of largest size. A coupling is the size of eQVzz/h, for the isotope's tabulated quadrupole moment Q (Stone, IAEA, INDC(NDS)-0833, 2021). A site's number counts its element's sites in the structure's order.", "Spin–orbit coupling is left out, which can move the gradients at and beside Ta. In our tests it moved some heavy elements' by next to nothing, and Bi's in Bi₂Se₃ by over half.", "The remaining notes are on the crystal's structure and ground state.", "The gap in r²SCAN+rVV10 is typically 20 to 30% too narrow, by our tests."], "caution": "Some of these results are doubtful; see the notes after them.", "values": {"sites": {"Cs1": {"Vzz_1e21_V_per_m2": -9.49, "asymmetry": 0.5, "Vzz_axis": "along its bonds to Cs and Ta", "isotope": "133Cs", "quadrupole_coupling_size_MHz": 0.787, "highest_NQR_line_MHz": 0.164}, "Cs2": {"Vzz_1e21_V_per_m2": 8.44, "asymmetry": 0.35, "Vzz_axis": "at 73° to its shortest bond (to P)", "isotope": "133Cs", "quadrupole_coupling_size_MHz": 0.7, "highest_NQR_line_MHz": 0.148}, "Cs3": {"Vzz_1e21_V_per_m2": -10.6, "asymmetry": 0.51, "Vzz_axis": "at 38° to its shortest bond (to P)", "isotope": "133Cs", "quadrupole_coupling_size_MHz": 0.881, "highest_NQR_line_MHz": 0.184}, "Cs4": {"Vzz_1e21_V_per_m2": -16.2, "asymmetry": 0.17, "Vzz_axis": "at 28° to its shortest bond (to P)", "isotope": "133Cs", "quadrupole_coupling_size_MHz": 1.34, "highest_NQR_line_MHz": 0.286}, "Cs5": {"Vzz_1e21_V_per_m2": 8.4, "asymmetry": 0.28, "Vzz_axis": "at 52° to its shortest bond (to P)", "isotope": "133Cs", "quadrupole_coupling_size_MHz": 0.696, "highest_NQR_line_MHz": 0.148}, "Ta": {"Vzz_1e21_V_per_m2": -4.83, "asymmetry": 0.78, "isotope": "181Ta", "quadrupole_coupling_size_MHz": 370, "highest_NQR_line_MHz": 74.2}, "P1": {"Vzz_1e21_V_per_m2": 2.48, "asymmetry": 0.9}, "P2": {"Vzz_1e21_V_per_m2": -2.45, "asymmetry": 0.18}, "P3": {"Vzz_1e21_V_per_m2": -1.75, "asymmetry": 0.57}}}, "structure": {"cell": {"a": 10.689, "b": 9.789, "c": 8.638}, "sites": [["Cs", "2a", 0, 0.0303, 0], ["Cs", "2a", 0, 0.3471, 0.2062], ["Cs", "2a", 0, 0.9063, 0.4686], ["Cs", "4b", 0.2033, 0.5388, 0.4847], ["Cs", "4b", 0.2098, 0.1737, 0.6676], ["Ta", "2a", 0, 0.6767, 0.8694], ["P", "2a", 0, 0.4387, 0.7978], ["P", "2a", 0, 0.6859, 0.1468], ["P", "4b", 0.1864, 0.7974, 0.7811]], "relaxed_in": "r²SCAN+rVV10", "starting_structure": "a guess, made by putting other elements into another crystal's structure, and relaxing or resizing it with learned potentials"}, "ground_state": {"method": "r²SCAN+rVV10", "program": "dft", "energy_above_hull_meV_per_atom": 0, "magnetic_order": "none"}, "notes_on_the_results": {"notes": ["Where the asymmetry is near 1, Vzz's sign and axis say little."]}, "run_times": {"this_property": ["r²SCAN+rVV10 single point with electric field gradients (24 atoms, 54 k-points): 46 s on 16 vCPUs (Intel Xeon)."]}}